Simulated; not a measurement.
{"formula": "NaYPuBr6", "space_group": "P-31c", "property": "magnetic ordering temperature, exchange couplings and magnons", "method": {"name": "r²SCAN+U (U = 1 eV on Pu) fit to collinear orders' energies, with a classical Monte Carlo", "program": "The DFT code and UppASD 6.0.2", "known_error": "Our tests had too few crystals with such spins to give its error."}, "notes": ["These values belong to the calculated collinear order, which may well not be the real one, and another order would have others.", "The couplings are from the energies of collinear orders, with the relaxed crystal held. 9 runs were made, in cells of up to 36 atoms. The k-meshes have 16 to 48 points.", "The Curie–Weiss temperature is much rougher than an ordering temperature, and can have the wrong sign where couplings compete.", "With the same couplings, quantum spins S would have mean-field and Curie–Weiss temperatures (S + 1)/S times as large as these classical ones.", "With a U the couplings and magnons may still be too strong. Classical spins order too low, which can hide that in the temperature.", "The remaining notes are on the crystal's structure and ground state.", "The ground state's two gaps alone don't show whether spin–orbit coupling has inverted the bands.", "With spin–orbit coupling a gap in r²SCAN+U is usually too narrow, unless the bands are inverted, so it needn't be nearer the real one than the gap without.", "r²SCAN+U can choose the wrong magnetic order, or give one to a crystal that really has none."], "caution": "Some of these results are doubtful; see the notes after them.", "values": {"curie_temperature_K": null}, "structure": {"cell": {"a": 7.394, "c": 12.985}, "sites": [["Na", "2b", 0, 0, 0], ["Y", "2c", "1/3", "2/3", 0.25], ["Pu", "2d", "2/3", "1/3", 0.25], ["Br", "12i", 0.0217, 0.3554, 0.1261]], "relaxed_in": "r²SCAN+U (U = 1 eV on Pu)", "starting_structure": "a calculated one from the Alexandria database"}, "ground_state": {"method": "r²SCAN+U", "program": "dft", "energy_above_hull_meV_per_atom": 1, "magnetic_order": "ferromagnetic", "kind_of_order_is_decided_in_this_method": false}, "notes_on_the_results": {"notes": ["Because of the f moments of Pu, none of the figures below is given as a value.", "They are fitted to E = −Σ J e·e over pairs of unit vectors, so a positive J favours parallel spins. There are 2 couplings, out to 7.8 Å, which take in those of longer bonds. The fit misses the energies by 0.00 meV per spin, where those energies span 1.0 meV per spin. The spins are Pu 6.0 μB, by the orders' net moments. Spin–orbit coupling is left out, and the functional describes the f moments of Pu badly, so what follows may be far from the truth.", "The chief couplings in meV, each with the first atom's number of such neighbours: Pu–Pu +0.22 (6 at 7.39 Å), +0.04 (6 at 7.77 Å).", "All of one atom's couplings add up to: Pu +1.56 meV.", "In the model this order is stable against every small turn, so no spiral, canting or other order lies lower.", "In a classical Monte Carlo (UppASD) it orders at 4.4 K, against 6.0 K in mean field. The Curie–Weiss temperature is +6.0 K for these classical spins.", "Magnons, by UppASD's linear spin-wave theory without anisotropy: their band is 0.74 meV wide, and the stiffness D of ħω = Dq² is 4.0 meV Å², the geometric mean of three principal values that run from 1.5 to 6.4. That is an exchange stiffness A of 0.03 pJ/m.", "The remaining notes are on the crystal's structure and ground state.", "The ground state's moments on plutonium are the spins alone, without the orbital moments that spin–orbit coupling brings. The real moments on plutonium, and their order, may be quite different, or they may vanish.", "The magnetic order is undecided, since the lowest states are too close to rank with confidence. The spins lie 7.4 Å or more apart and hardly couple, so they would be paramagnetic at all but the lowest temperatures."]}, "run_times": {"this_property": ["r²SCAN+U single point, 2 runs (18 atoms, 48 k-points, spin-polarised): 81 s to 1.8 min each on 4 vCPUs (Intel Xeon).", "r²SCAN+U single point, 7 runs (36 atoms, spin-polarised): from 49 s to 2.1 min (both of those: 16 k-points) on 16 vCPUs, summing to 8.9 min.", "UppASD, classical Heisenberg Monte Carlo temperature scan with the model's ground state and spin waves (2 spins and 12 couplings per cell, supercells of some thousands of spins): 22 s on 16 vCPUs (AMD EPYC).", "Together these used 2.7 vCPU-hours."]}}